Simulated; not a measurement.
{"formula": "YAg2", "space_group": "I4/mmm", "property": "relaxed structure and ground state", "method": {"name": "PBE", "program": "VASP 6.6.1", "in_general": "The crystal is relaxed with density functional theory in VASP, a plane-wave PAW code, using PBE, a GGA functional, with spin. DFT starts from a learned potential's guess (PET-MAD or PET-OMat) where that lies near the starting structure, and from the starting structure too where the guess goes far. A few collinear magnetic orders are tried wherever a moment survives, and the relaxation keeps the starting symmetry unless such an order lowers it. All this is at 0 K, for perfectly ordered crystals, without zero-point energy, spin–orbit coupling, a Hubbard U or long-range dispersion forces. VASP gives the energies, forces and stresses, and our own optimiser moves the atoms and the cell, with the stress corrected for the finite cutoff."}, "structure": {"cell": {"a": 3.749, "c": 9.271}, "sites": [["Y", "2a", 0, 0, 0], ["Ag", "4e", 0, 0, 0.3305]], "relaxed_in": "PBE", "starting_structure": "a calculated one from the Materials Project", "before_relaxation": {"space_group": "I4/mmm", "cell": {"a": 3.72, "c": 9.217}, "sites": [["Y", "2a", 0, 0, 0], ["Ag", "4e", 0, 0, 0.3293]]}}, "values": {"volume_Å3_per_atom": 21.72, "density_g_per_cm3": 7.77, "formation_energy_eV_per_atom": -0.344, "band_gap_eV": 0.0, "magnetic_order": "none"}, "notes_on_the_results": {"notes": ["Relaxed YAg₂: space group I4/mmm, 3 atoms in the primitive cell, 21.72 Å³ per atom, 7.77 g/cm³", "Neighbours: Y has 10 Ag (2 at 3.06 and 8 at 3.08 Å). Ag has 5 Ag (4 at 3.04 and 1 at 3.14 Å) and 5 Y (1 at 3.06 and 4 at 3.08 Å). The shortest Y–Y distance is 3.75 Å.", "Formation energy: −0.344 eV per atom, from hcp Y (space group P6_3/mmc) and fcc Ag (space group Fm-3m).", "Magnetism: no moments. No lower state came from starting with parallel spins.", "Band gap (PBE): none, so it is a metal. The density of states at the Fermi level, averaged over about 0.1 eV, is 0.42 per eV per atom."]}, "run_times": {"this_calculation": ["VASP, PBE single point, 3 runs (3 atoms, light settings): from 13 s (400 k-points) to 48 s (75 k-points, spin-polarised) on 16 vCPUs, summing to 88 s.", "The learned potential PET-OMat, finite-difference Hessian to precondition DFT's relaxation, 2 runs (3 atoms): 9 to 11 s each on 4 vCPUs (AMD EPYC).", "VASP, PBE relaxation, 2 runs (3 atoms, 2 steps): 29 s (288 k-points) and 57 s (1,600 k-points) on 16 vCPUs (AMD EPYC).", "VASP, PBE single point with band energies (3 atoms, 864 k-points, bands at 153 k-points): 34 s on 16 vCPUs (AMD EPYC).", "Together these used 57 vCPU-minutes."]}}